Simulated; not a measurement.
{"formula": "CoTeSe", "space_group": "P2_13", "property": "magnetic moments under pressure", "method": {"name": "r²SCAN, from cells of slightly less and more volume with the shape and atoms relaxed, at 0 K", "program": "dft", "known_error": "In our tests of r²SCAN on three strongly magnetic metals, the net moment's fall with pressure was within 12% of the measured one in two of them, but three times too small in YFe₂, and in 29 crystals whose d ln m/d ln V was 1 or more, another meta-GGA found no magnetic order in half, and typically differed by a factor of two in the rest."}, "notes": ["The values leave out spin–orbit coupling.", "The remaining notes are on the crystal's structure and ground state.", "Without a U, r²SCAN can turn an insulating sulfide or selenide with moments into a metal, as r²SCAN did GaV₄S₈ in our tests, though most such metals had no gap in HSE06 either.", "r²SCAN can give a metal moments that are too large, or that the real one lacks, and can choose the wrong order."], "caution": "The crystal's structure or ground state is in some doubt; see the notes after the results.", "structure": {"cell": {"a": 6.14}, "sites": [["Co", "4a", 0.0077, 0.0077, 0.0077], ["Te", "4a", 0.3737, 0.3737, 0.3737], ["Se", "4a", 0.6219, 0.6219, 0.6219]], "relaxed_in": "r²SCAN", "starting_structure": "a calculated one from the Alexandria database"}, "values": {"log_moment_slope_with_log_volume": 1.32, "hydrostatic_bulk_modulus_GPa": 74.5}, "ground_state": {"method": "r²SCAN", "program": "dft", "energy_above_hull_meV_per_atom": 22, "magnetic_order": "ferromagnetic"}, "notes_on_the_results": {"notes": ["With 2% less and more volume (steps of 0.02 in ln V), and the shape and atoms relaxed, in the same magnetic order, the pressure changes by +1.62 and −1.36 GPa, which is a bulk modulus of 74.5 GPa.", "The integral of the spin density's size, which is 0.46 μB per atom, changes by −2.67% when squeezed and by +2.61% when stretched, so d ln m/d ln V is 1.32. The net moment changes by −0.010 and +0.005 μB per formula unit.", "The remaining notes are on the crystal's structure and ground state.", "The Co ions lie on a symmetry axis and, by a rough count from the net moment, may have their d level partly filled, and no run started from a Jahn–Teller distortion that alternates from ion to ion. So r²SCAN could have missed a gap that needs such a distortion, or an order of the orbitals or charges."]}, "run_times": {"this_property": ["r²SCAN relaxation in a fixed cell, 3 runs (12 atoms, 432 k-points, spin-polarised): from 23 s (3 steps) to 29 s (4 steps) on 16 vCPUs (AMD EPYC), summing to 75 s."]}}